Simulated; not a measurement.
{"formula": "CeO2", "space_group": "Fm-3m", "property": "the optical frequencies, with the atoms that move in each", "method": {"name": "lattice dynamics at Γ, starting from the crystal as relaxed in revPBE", "program": "our DFT code", "run_in": "revPBE", "as_run": ["Our DFT code calculated the vibrations at Γ by perturbation theory in revPBE, for the relaxed crystal."], "in_general": "The harmonic frequencies at the zone centre of the primitive cell are calculated in the ground state's own method and magnetic order, for a metal or an insulator. They leave out the longitudinal shift, anharmonicity and the rest of the zone, so they can't show that a crystal is stable. Against 15 or more crystals' measurements, r²SCAN's and HSE06's highest frequency was typically 2 or 3% off, more if soft. Our DFT code gives the force constants, or VASP the forces on displaced atoms, from which our own scripts take them. The scripts impose the crystal's symmetry and the acoustic sum rule, and find the modes."}, "notes": ["Our DFT code calculated the vibrations at Γ by perturbation theory in revPBE, for the relaxed crystal."], "structure": {"cell": {"a": 5.494}, "sites": [["Ce", "4a", 0, 0, 0], ["O", "8c", 0.25, 0.25, 0.25]], "relaxed_in": "revPBE", "starting_structure": "a measured one from the Crystallography Open Database"}, "values": {"lowest_optical_vibration_at_Γ_in_cm⁻¹": 240, "highest_vibration_at_Γ_without_the_longitudinal_shift_in_cm⁻¹": 408}, "notes_on_the_results": {"notes": ["Optical vibrations at Γ in cm⁻¹, each with the element that has the largest share of its kinetic energy: 240 (×3, 81% O), 408 (×3, 100% O). In a polar crystal these are the transverse frequencies.", "Each element's frequency in cm⁻¹, if one of its atoms moved in every primitive cell, all in step, with the other atoms held, as a root mean square over sites and directions: Ce 104 and O 327. That leaves out the forces between an atom and its own copies, the nearest 3.9 Å away, so an atom that moved alone could be far faster. The root mean square of all the frequencies at Γ, with the three acoustic ones as zero, is 273 cm⁻¹."]}, "run_times": {"this_calculation": ["Our DFT code, revPBE DFPT Γ-point phonons with their ground state (3 atoms, 7×7×7 k-mesh): 7 s on 4 vCPUs (Intel Xeon)."]}}